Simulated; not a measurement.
{"formula": "Ti4RhPd3", "space_group": "P4/mmm", "property": "magnetic moments under pressure", "method": {"name": "r²SCAN, from cells of slightly less and more volume with the shape and atoms relaxed, at 0 K", "program": "dft", "known_error": "In our tests of r²SCAN on three strongly magnetic metals, the net moment's fall with pressure was within 12% of the measured one in two of them, but three times too small in YFe₂, and in 29 crystals whose d ln m/d ln V was 1 or more, another meta-GGA found no magnetic order in half, and typically differed by a factor of two in the rest."}, "notes": ["The remaining notes are on the crystal's structure and ground state.", "r²SCAN can give a metal moments that are too large, or that the real one lacks, and can choose the wrong order."], "structure": {"cell": {"a": 2.859, "c": 14.962}, "sites": [["Ti", "2g", 0, 0, 0.1172], ["Ti", "2g", 0, 0, 0.3733], ["Rh", "1c", 0.5, 0.5, 0], ["Pd", "1d", 0.5, 0.5, 0.5], ["Pd", "2h", 0.5, 0.5, 0.2452]], "relaxed_in": "r²SCAN", "starting_structure": "a calculated one from the Alexandria database"}, "values": {"log_moment_slope_with_log_volume": 1.17, "hydrostatic_bulk_modulus_GPa": 172}, "ground_state": {"method": "r²SCAN", "program": "dft", "energy_above_hull_meV_per_atom": 31, "magnetic_order": "antiferromagnetic"}, "notes_on_the_results": {"notes": ["With 2% less and more volume (steps of 0.02 in ln V), and the shape and atoms relaxed, in the same magnetic order, the pressure changes by +3.59 and −3.27 GPa, which is a bulk modulus of 172 GPa. Each 1% of volume changes a by 0.37% and c by 0.27%.", "The integral of the spin density's size, which is 0.37 μB per atom, changes by −2.20% when squeezed and by +2.47% when stretched, so d ln m/d ln V is 1.17."]}, "run_times": {"this_property": ["r²SCAN relaxation in a fixed cell, 7 runs (8 atoms, 864 k-points, spin-polarised): from 16 s (2 steps) to 79 s (3 steps) on 16 vCPUs, summing to 4.0 min."]}}